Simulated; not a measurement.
{"formula": "Ni3Pt", "space_group": "Pm-3m", "property": "thermal expansion", "method": {"name": "harmonic phonons by finite displacements in r²SCAN", "program": "Our DFT code for the forces and phonopy 4.13 for the interpolation, with our own scripts for the force constants and sums", "known_error": "In our tests of r²SCAN, 11 of 136 crystals with a measured structure had an imaginary mode, and in 7 crystals whose lowest mode was at 20i to 73i cm⁻¹, VASP's lay within 9 cm⁻¹ of it."}, "notes": ["The electrons are smeared by 0.15 eV, which weakens any anomaly that comes from the Fermi surface.", "The k-points can move a metal's low modes far: in our tests a denser mesh raised one by half in one metal, and made a large imaginary one real in another.", "The spectrum is that of this magnetic state, and weak moments that the real metal lacks could hide an instability.", "The values leave out spin–orbit coupling.", "The remaining notes are on the crystal's structure and ground state.", "r²SCAN can give a metal moments that are too large, or that the real one lacks, and can choose the wrong order."], "caution": "Some of these results are doubtful; see the notes after them.", "structure": {"cell": {"a": 3.623}, "sites": [["Ni", "3c", 0, 0.5, 0.5], ["Pt", "1a", 0, 0, 0]], "relaxed_in": "r²SCAN", "starting_structure": "a calculated one from the Materials Project"}, "values": {"mean_linear_expansion_at_300_K_1e-6_per_K": null}, "ground_state": {"method": "r²SCAN", "program": "our DFT code", "energy_above_hull_meV_per_atom": 0, "magnetic_order": "ferromagnetic"}, "notes_on_the_results": {"notes": ["No expansion was calculated, since the quasi-harmonic approximation needs every phonon to be real.", "The imaginary modes weren't calculated again with more k-points, although too few can make one where the bands are steep.", "There are imaginary modes at 1 of the 4 wavevectors that were calculated. The lowest calculated mode is 119i cm⁻¹ at M. It has 100% of its kinetic energy on Pt. Pt moves furthest. So in r²SCAN the crystal would distort at 0 K, but that functional can invent such a mode in a magnetic metal. In our test it gave a stable ferromagnet (hcp Co) a mode of about 250i cm⁻¹ in two codes, where PBEsol has a real one at 266 cm⁻¹."]}, "run_times": {"this_property": ["Our DFT code, r²SCAN single point (4 atoms, 3,456 k-points, spin-polarised): 18 s on 4 vCPUs (AMD EPYC).", "Our DFT code, r²SCAN single point, 6 runs (spin-polarised): from 47 s (4 atoms, 3,456 k-points) to 3.2 min (8 atoms, 1,728 k-points) on 16 vCPUs (AMD EPYC), summing to 12 min.", "phonopy, phonon spectrum and thermal properties from given force constants (4 atoms): 2 s on 4 vCPUs (AMD EPYC).", "phonopy, phonon density of states from given force constants (4 atoms): 1 s on 4 vCPUs (AMD EPYC).", "Together these used 3.2 vCPU-hours."]}}